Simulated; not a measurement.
{"formula": "Fe3Te2", "space_group": "Ibam", "property": "plasma frequency and Fermi velocity", "method": {"name": "r²SCAN+rVV10", "program": "The DFT code and BoltzTraP2 26.3.1", "known_error": "In our tests on 28 metals, its plasma frequencies missed the measured ones by 13% in the median and were mostly too high, most of all in the magnets Fe and FeSn, at 1.7 and 2.6 times the measured."}, "notes": ["BoltzTraP2 interpolated the bands from 632 irreducible k-points. The sums over the Fermi surface are at 300 K, without spin–orbit coupling. The plasma frequency is Drude's, unscreened. All electrons are taken to have one mean free path λ, which isn't calculated. Correlations that make electrons heavier are left out.", "These are the figures of the magnetic order that is given, and can change much with that order.", "The remaining notes are on the crystal's structure and ground state.", "r²SCAN+rVV10 can give a metal moments that are too large, or that the real one lacks, and can choose the wrong order.", "r²SCAN puts the magnetic metals Cr, Fe and Co too low in energy beside many of their compounds, so this crystal's energy above the hull may be too high."], "caution": "The crystal's structure or ground state is in some doubt; see the notes after the results.", "values": {"plasma_frequency_eV": 2.47, "rms_fermi_velocity_1e5_m_per_s": 3.24, "resistivity_times_mean_free_path_1e-16_ohm_m2": 28.5, "lowest_plasma_frequency_eV": 0.45, "highest_plasma_frequency_eV": 3.04, "resistivity_times_mean_free_path_along_best_axis_1e-16_ohm_m2": 18.9, "resistivity_times_mean_free_path_along_worst_axis_1e-16_ohm_m2": 654}, "structure": {"cell": {"a": 6.235, "b": 14.088, "c": 4.691}, "sites": [["Fe", "4a", 0, 0, 0.25], ["Fe", "8j", 0.1416, 0.4439, 0], ["Te", "8j", 0.2402, 0.1365, 0]], "relaxed_in": "r²SCAN+rVV10", "starting_structure": "a calculated one from the Alexandria database"}, "ground_state": {"method": "r²SCAN+rVV10", "program": "dft", "energy_above_hull_meV_per_atom": 70, "magnetic_order": "antiferromagnetic"}, "notes_on_the_results": {"notes": ["The plasma frequency is 3.04 eV along a, 2.98 along c and 0.45 along b, with a root mean square of 2.47. On their own k-mesh, these sums have 0.46 states per eV and atom at the Fermi level.", "The resistivity times λ is 18.9 × 10⁻¹⁶ Ω m² along c, 19.6 along a and 654 along b, with a harmonic mean of 28.5.", "The remaining notes are on the crystal's structure and ground state.", "Another structure of this formula, one built by analogy in space group P2_1/m, lies 12 meV per atom below the crystal."]}, "run_times": {"this_property": ["r²SCAN+rVV10 single point with band energies, 8 runs (20 atoms, 216 k-points, spin-polarised): from 48 s (bands at 100 k-points) to 5.5 min (bands at 320 k-points) on 16 vCPUs, summing to 20 min.", "BoltzTraP2, band interpolation and Boltzmann transport, 4 runs (20 atoms): from 3 s (18 bands, 100 irreducible k-points) to 5 s (20 bands, 632 irreducible k-points) on 4 vCPUs (AMD EPYC), summing to 15 s.", "Together these used 5.4 vCPU-hours."]}}